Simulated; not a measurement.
{"material": "amorphous SiO₂/largely crystalline HfO₂ with an oxide layer of 75% Ti and 25% Dy", "family": "dipole layers between amorphous silica and largely crystalline hafnia", "design": {"dopant": "Dy", "codopant": "Ti", "share": 75}, "added_cations_1e14_per_cm2": {"Dy": 1.81, "Ti": 5.44}, "method": "Learned potentials made this structure. NEP89 quenched the two films, and PET-MAD relaxed them, and then, with every mass set to 25 u, melted the middle of the stack at 5000 K, held it at 3200 K for 4.5 ps, cooled it to 1400 K in 9 ps and then to 100 K, and relaxed it. r²SCAN in our DFT code at 500 eV (PAW, Γ point, dipole correction) then relaxed it for up to 12 steps, towards 0.12 eV/Å. Atoms tagged 0 stayed where the potentials put them, and those tagged 2 moved as one body. The undoped stacks' and crystalline oxides' values were calculated beforehand in our DFT code, with the same PAW files. A threshold shift is the vacuum step of a blank, which is the same stack with a layer of HfO₂, less this stack's. The learned potential is poor for open 4f shells, so it melted Y in place of Dy, and only the DFT relaxation tells the two apart. There Dy is trivalent, with its 4f electrons held in the core, so their levels are left out of the gap.", "check_against_measurements": "This method missed its check: for six elements, differences between mean shifts were 0.32 V off, where 0.25 was allowed and predicting no change gives 0.44. That supports a large change's direction, and not its size. The other quantities are unchecked. Measured with Dy alone, in other stacks: about −0.25 V from a 1 nm cap, of which an unknown share reached the interface (Van Elshocht et al., Journal of Vacuum Science and Technology B 27, 209, 2009). Measured with Ti alone, in other stacks: about +0.25 V for 1 nm of its oxide (Maeng et al., Applied Physics Letters 96, 082905, 2010).", "limits": "There is no silicon channel, gate metal or fixed charge, and the layer was put at the interface by hand. The potentials have no explicit long-range electrostatics. PET-MAD's energies favour large dipoles more than r²SCAN's do, so it probably exaggerates differences between layers. The slab's free faces can set its gap. The melt's height is fixed by an assumed volume for each oxide, which the added thickness mostly repeats.", "note": "This is one small glass. Its step scatters from glass to glass by 0.6 to 1.2 V, depending on the layer, so only the mean of many is a prediction. A state's shares are as our DFT code divides it among the atoms, and another division would give other shares.", "caution": "Some of these results are doubtful; see the notes after them.", "zero_of_the_shifts": "The blank only adds HfO₂ to HfO₂, which should shift nothing, yet its vacuum step lies 0.26 ± 0.05 V from that of the stack with no layer, for an unknown cause. So the zero of these shifts is unsure by about that much, and those from the blank were mostly more negative than the measured ones. This layer's mean shift is negative from the blank and positive from the stack with no layer, so the calculation doesn't show which way it moves a threshold.", "threshold_shift_of_all_cells_V": {"mean": -0.011, "standard_error": 0.064, "cells": 127, "mean_from_the_stack_with_no_layer": 0.257}, "r2SCAN": {"vacuum_step_hafnia_less_silica_eV": -1.939, "slab_gap_eV": 2.911, "highest_filled_state_shares": {"O": 0.95, "Si": 0.03, "Hf": 0.0, "Dy": 0.01, "Ti": 0.0}, "lowest_empty_state_shares": {"O": 0.2, "Si": 0.0, "Hf": 0.02, "Dy": 0.0, "Ti": 0.78}, "threshold_shift_V": 0.043, "largest_force_left_eV_per_angstrom": 0.05, "dopants": {"Dy": {"effective_coordination_number": 4.52, "oxygen_bond_angstrom": 2.214, "share_of_its_oxygens_on_Si": 0.22, "share_of_its_oxygens_on_Hf": 0.67}, "Ti": {"effective_coordination_number": 4.48, "oxygen_bond_angstrom": 1.871, "share_of_its_oxygens_on_Si": 0.27, "share_of_its_oxygens_on_Hf": 0.5}}, "Si_O_Si_bridges": 44, "oxygens_on_one_Si": 8, "O_O_bonds": 0}, "structure_from_the_learned_potentials": {"cell_angstrom": [10.5, 10.5, 29.0], "elements": "O O O O Si Si O Si Si Si Si O O Si O O O O Si O O O Si O O O Si Si O Si Si Si Si O O O O Si O O O Si O Si O O O O Si O O O O O O Si Si O Si O O O O O Si O O O O Si O O Hf O O O O O O O O O O O O O O Hf O Hf O Hf O O Hf O O O O O Hf Hf O Hf O O O O O Hf O Hf Hf Hf O Hf O Hf O Hf O O O O O O Hf Hf Hf O Hf O O O Hf Hf Hf O O O O Hf Hf O Dy O Ti O O Ti O O O Ti O O Ti O O Ti O O Ti O Dy O O", "tags": "11100110101111110100100100100100010101110111101110000011010011101010010111211112112221122211221212112121222222211222121212121112221211212112111211111111111111111111111", "positions_angstrom": [[2.231, 7.246, 12.961], [7.652, 7.328, 13.121], [1.816, 4.782, 13.432], [1.158, 9.436, 7.291], [10.282, 9.322, 8.098], [5.455, 3.776, 13.295], [10.305, 0.92, 14.308], [3.871, 9.848, 6.606], [2.38, 3.608, 12.518], [7.702, 5.45, 6.557], [4.04, 0.155, 9.495], [3.846, 6.939, 10.753], [1.23, 6.246, 10.741], [7.083, 6.042, 12.384], [1.895, 8.729, 10.86], [9.338, 2.467, 12.5], [6.388, 6.367, 6.358], [8.101, 0.469, 10.724], [8.786, 3.986, 8.95], [4.925, 8.612, 6.436], [10.267, 4.465, 9.418], [4.45, 1.598, 8.927], [5.206, 7.167, 7.119], [7.586, 8.688, 10.566], [5.641, 7.363, 8.684], [8.546, 9.056, 5.518], [2.346, 7.261, 11.34], [4.771, 2.083, 7.414], [7.656, 3.997, 5.823], [1.253, 4.835, 9.956], [1.164, 9.407, 5.68], [3.706, 4.853, 8.014], [9.131, 0.048, 5.921], [4.789, 4.98, 9.236], [3.899, 6.18, 7.078], [8.035, 3.405, 10.268], [9.299, 10.493, 7.55], [8.134, 3.392, 11.879], [5.398, 10.009, 10.064], [4.014, 3.472, 12.608], [9.624, 7.906, 7.637], [8.978, 9.55, 10.78], [1.599, 2.314, 13.09], [6.7, 10.032, 11.016], [3.0, 0.457, 10.693], [0.422, 7.996, 5.272], [0.545, 0.555, 11.636], [6.427, 6.246, 10.921], [5.175, 6.417, 9.936], [3.931, 3.467, 7.182], [6.352, 2.299, 7.282], [4.395, 0.877, 6.371], [0.125, 0.099, 5.214], [2.744, 9.601, 5.421], [5.871, 5.334, 13.216], [0.187, 1.574, 12.859], [9.46, 7.758, 6.001], [10.181, 7.441, 14.006], [7.792, 2.586, 6.628], [8.871, 6.288, 5.781], [6.727, 2.884, 12.635], [5.7, 0.465, 15.355], [8.305, 4.947, 12.304], [8.246, 1.367, 5.638], [1.932, 10.159, 11.618], [8.867, 2.793, 7.839], [1.888, 3.736, 10.965], [2.251, 5.004, 8.713], [7.91, 5.144, 8.163], [8.884, 8.31, 13.585], [3.472, 9.816, 8.193], [10.166, 9.386, 9.697], [2.119, 2.662, 18.164], [3.274, 7.402, 18.067], [1.505, 9.481, 23.783], [3.203, 9.337, 20.036], [0.456, 5.944, 20.053], [2.762, 0.846, 15.425], [6.028, 4.248, 17.822], [6.748, 5.983, 23.786], [5.723, 9.461, 19.76], [0.535, 0.265, 17.648], [1.82, 7.731, 21.966], [9.563, 9.486, 23.734], [9.559, 5.99, 23.741], [5.419, 3.41, 14.872], [3.214, 2.645, 20.081], [5.6, 0.733, 23.355], [4.35, 4.24, 21.773], [8.192, 5.986, 22.264], [8.473, 7.576, 18.158], [4.578, 7.784, 19.675], [4.35, 0.733, 21.768], [7.075, 4.235, 21.97], [7.27, 5.995, 18.475], [7.074, 0.734, 21.97], [5.749, 6.002, 19.811], [4.306, 5.993, 23.731], [8.424, 5.922, 20.137], [3.19, 6.006, 20.172], [5.604, 4.235, 23.358], [4.568, 0.733, 19.639], [7.074, 7.735, 21.973], [4.62, 4.216, 19.717], [1.823, 0.733, 21.966], [9.602, 0.735, 21.78], [9.562, 2.484, 23.735], [6.749, 9.485, 23.786], [1.82, 4.237, 21.961], [2.938, 9.482, 22.25], [4.307, 9.486, 23.723], [9.918, 0.628, 19.578], [1.959, 9.37, 18.151], [0.357, 0.733, 23.361], [9.601, 4.237, 21.781], [5.599, 7.734, 23.359], [0.765, 7.64, 18.171], [0.358, 4.234, 23.362], [8.319, 9.329, 14.694], [0.355, 7.732, 23.364], [4.163, 8.354, 14.863], [1.504, 5.98, 23.784], [8.528, 9.438, 20.087], [1.504, 2.487, 23.777], [4.043, 9.461, 17.2], [5.751, 2.533, 19.795], [7.289, 2.395, 18.266], [2.94, 5.985, 22.253], [8.19, 9.485, 22.262], [4.307, 2.486, 23.722], [9.877, 4.187, 19.732], [6.748, 2.484, 23.782], [8.464, 0.75, 18.207], [5.826, 0.899, 17.953], [8.192, 2.484, 22.261], [9.856, 7.777, 19.679], [2.939, 2.486, 22.248], [8.459, 2.575, 20.049], [0.504, 2.406, 19.534], [9.602, 7.732, 21.78], [1.982, 6.807, 15.505], [1.849, 5.996, 18.593], [9.791, 3.628, 16.465], [4.349, 7.733, 21.77], [7.427, 0.694, 14.15], [10.082, 4.99, 15.191], [4.344, 0.656, 16.404], [3.881, 2.536, 16.885], [8.112, 2.562, 16.304], [2.438, 8.495, 14.409], [0.571, 9.49, 19.82], [9.438, 9.149, 12.281], [0.908, 2.434, 16.456], [4.38, 7.579, 16.498], [2.309, 9.873, 13.168], [5.906, 7.531, 17.691], [0.868, 6.071, 14.341], [1.518, 9.259, 15.946], [0.671, 4.411, 18.003], [1.032, 0.586, 15.741], [3.275, 4.461, 18.135], [8.596, 4.36, 18.094], [4.764, 4.085, 16.429], [4.483, 5.812, 16.039], [7.205, 9.464, 18.163], [6.363, 10.314, 12.541], [2.947, 0.798, 18.401]]}, "structure_after_r2SCAN": {"cell_angstrom": [10.5, 10.5, 29.0], "elements": "O O O O Si Si O Si Si Si Si O O Si O O O O Si O O O Si O O O Si Si O Si Si Si Si O O O O Si O O O Si O Si O O O O Si O O O O O O Si Si O Si O O O O O Si O O O O Si O O Hf O O O O O O O O O O O O O O Hf O Hf O Hf O O Hf O O O O O Hf Hf O Hf O O O O O Hf O Hf Hf Hf O Hf O Hf O Hf O O O O O O Hf Hf Hf O Hf O O O Hf Hf Hf O O O O Hf Hf O Dy O Ti O O Ti O O O Ti O O Ti O O Ti O O Ti O Dy O O", "tags": "11100110101111110100100100100100010101110111101110000011010011101010010111211112112221122211221212112121222222211222121212121112221211212112111211111111111111111111111", "positions_angstrom": [[2.223, 7.172, 12.893], [7.675, 7.204, 13.148], [2.157, 4.688, 13.363], [1.158, 9.436, 7.291], [10.282, 9.322, 8.098], [5.541, 3.587, 13.171], [10.334, 0.844, 14.174], [3.871, 9.848, 6.606], [2.527, 3.472, 12.415], [7.702, 5.45, 6.557], [4.091, 0.139, 9.476], [3.871, 6.877, 10.74], [1.23, 6.162, 10.756], [7.118, 5.945, 12.347], [1.927, 8.658, 10.785], [9.489, 2.477, 12.367], [6.388, 6.367, 6.358], [8.16, 0.406, 10.841], [8.786, 3.986, 8.95], [4.925, 8.612, 6.436], [10.269, 4.42, 9.438], [4.45, 1.598, 8.927], [5.206, 7.167, 7.119], [7.632, 8.639, 10.522], [5.641, 7.363, 8.684], [8.546, 9.056, 5.518], [2.365, 7.191, 11.274], [4.771, 2.083, 7.414], [7.656, 3.997, 5.823], [1.264, 4.768, 9.945], [1.164, 9.407, 5.68], [3.706, 4.853, 8.014], [9.131, 0.048, 5.921], [4.814, 4.956, 9.216], [3.899, 6.18, 7.078], [8.012, 3.361, 10.225], [9.299, 10.493, 7.55], [8.216, 3.329, 11.818], [5.473, 10.016, 10.018], [4.151, 3.231, 12.413], [9.624, 7.906, 7.637], [9.02, 9.477, 10.802], [1.691, 2.223, 13.026], [6.739, 9.957, 11.01], [3.071, 0.393, 10.702], [0.422, 7.996, 5.272], [0.586, 0.48, 11.55], [6.462, 6.226, 10.9], [5.207, 6.386, 9.916], [3.931, 3.467, 7.182], [6.352, 2.299, 7.282], [4.395, 0.877, 6.371], [0.125, 0.099, 5.214], [2.744, 9.601, 5.421], [5.918, 5.157, 13.122], [0.266, 1.526, 12.752], [9.46, 7.758, 6.001], [10.231, 7.252, 13.982], [7.792, 2.586, 6.628], [8.871, 6.288, 5.781], [6.86, 2.739, 12.579], [5.89, 0.295, 15.226], [8.361, 4.883, 12.249], [8.246, 1.367, 5.638], [1.966, 10.08, 11.55], [8.867, 2.793, 7.839], [1.927, 3.643, 10.906], [2.251, 5.004, 8.713], [7.91, 5.144, 8.163], [8.95, 8.148, 13.592], [3.472, 9.816, 8.193], [10.187, 9.359, 9.698], [2.252, 2.477, 17.966], [3.422, 7.239, 17.855], [1.65, 9.316, 23.552], [3.355, 9.153, 19.829], [0.588, 5.78, 19.816], [2.902, 0.661, 15.275], [6.15, 4.077, 17.611], [6.893, 5.817, 23.555], [5.882, 9.283, 19.52], [0.714, 0.176, 17.484], [1.965, 7.565, 21.736], [9.708, 9.32, 23.503], [9.704, 5.824, 23.51], [5.458, 3.197, 14.734], [3.335, 2.523, 19.861], [5.745, 0.568, 23.124], [4.495, 4.075, 21.542], [8.337, 5.821, 22.033], [8.616, 7.4, 17.939], [4.732, 7.614, 19.446], [4.495, 0.568, 21.538], [7.22, 4.07, 21.74], [7.402, 5.829, 18.25], [7.219, 0.569, 21.739], [5.887, 5.832, 19.59], [4.451, 5.828, 23.501], [8.551, 5.746, 19.908], [3.32, 5.828, 19.936], [5.749, 4.069, 23.127], [4.745, 0.548, 19.431], [7.219, 7.569, 21.742], [4.746, 4.052, 19.486], [1.968, 0.568, 21.735], [9.747, 0.569, 21.549], [9.707, 2.319, 23.504], [6.894, 9.319, 23.555], [1.965, 4.071, 21.73], [3.083, 9.317, 22.019], [4.452, 9.32, 23.492], [10.052, 0.48, 19.354], [2.103, 9.23, 17.973], [0.502, 0.567, 23.13], [9.746, 4.071, 21.55], [5.744, 7.568, 23.128], [0.912, 7.504, 17.98], [0.503, 4.068, 23.131], [8.424, 9.174, 14.721], [0.5, 7.566, 23.134], [4.255, 8.211, 14.674], [1.649, 5.814, 23.554], [8.664, 9.281, 19.844], [1.65, 2.321, 23.547], [4.175, 9.306, 17.016], [5.883, 2.372, 19.58], [7.426, 2.224, 18.036], [3.085, 5.819, 22.022], [8.335, 9.319, 22.032], [4.452, 2.32, 23.492], [10.003, 4.037, 19.493], [6.893, 2.319, 23.551], [8.614, 0.596, 17.967], [5.98, 0.722, 17.757], [8.337, 2.319, 22.03], [9.993, 7.623, 19.451], [3.084, 2.32, 22.017], [8.589, 2.417, 19.816], [0.63, 2.262, 19.335], [9.747, 7.566, 21.549], [2.072, 6.656, 15.413], [1.973, 5.837, 18.349], [9.93, 3.447, 16.223], [4.494, 7.567, 21.54], [7.614, 0.552, 14.034], [10.282, 4.704, 14.873], [4.511, 0.494, 16.235], [4.028, 2.34, 16.762], [8.24, 2.384, 16.063], [2.514, 8.396, 14.316], [0.707, 9.345, 19.622], [9.481, 9.017, 12.289], [1.063, 2.282, 16.242], [4.53, 7.432, 16.299], [2.297, 9.788, 13.109], [6.051, 7.376, 17.486], [1.034, 5.93, 14.185], [1.581, 9.114, 15.82], [0.788, 4.247, 17.768], [1.162, 0.456, 15.551], [3.396, 4.31, 17.883], [8.721, 4.199, 17.844], [4.835, 3.938, 16.274], [4.623, 5.669, 15.848], [7.367, 9.294, 17.898], [6.39, 10.14, 12.543], [3.097, 0.626, 18.259]]}, "notes_on_the_results": {"known_limit": "Where our DFT code holds a lanthanide's 4f shell in the core, it uses pslibrary's PAW files with an added f projector. That projector was set by agreement with VASP, so a repeat in VASP isn't wholly independent. "}, "run_times": ["melt and quench of 2 cells with the learned potential PET-MAD, 64 runs (167 atoms): 2,048 to 5,146 s each on 4 vCPUs (AMD EPYC, Intel Xeon).", "r²SCAN relaxation in our DFT code, 127 runs (167 atoms): 100 to 1,174 s each on 16 vCPUs (AMD EPYC, Intel Xeon).", "HSE06 single point in our DFT code, 4 runs (167 atoms): 507 to 1,115 s each on 16 vCPUs (AMD EPYC, Intel Xeon)."]}